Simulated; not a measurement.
{"formula": "Sr2La6Cu3TiO16", "space_group": "Cmmm", "property": "relaxed structure and formation energy", "method": {"name": "r²SCAN", "program": "dft", "known_error": "On oxides and halides in our tests, it missed measured formation enthalpies by 0.07 eV per atom and volumes by 1% on average. Its competing phases and elements may have used any of our builds. Put on one zero, their energies agreed within 0.13 meV per atom in nine of ten, but about one magnetic run in fifty ended in another state."}, "notes": ["A learned potential took the relaxation's first steps, and DFT finished it. No distortion of lower symmetry was looked for, except any that an order of spins or orbitals brings, so the crystal may be unstable against one.", "The hull is built from a list of measured and predicted phases of these elements, in the same method. Most of those were relaxed by a learned potential and then loosely by DFT, which in a few left the potential's cell as it was.", "In our tests the cohesive energies of 22 transition metals missed by 0.4 eV per atom on average, and a compound carries its elements' errors in proportion.", "A label such as La1 counts that element's sites, in the structure's order.", "Our list of phases has no other structure of this formula, so none was compared.", "The relaxed crystal is itself among the listed phases, one from the Materials Project.", "Its gap is called direct or indirect in the zone of the magnetic cell, which is twice as large as the crystal's primitive cell and folds its bands.", "r²SCAN can choose the wrong magnetic order, or give one to a crystal that really has none."], "caution": "Some of these results are doubtful; see the notes after them.", "structure": {"cell": {"a": 5.382, "b": 13.106, "c": 10.77}, "sites": [["Sr", "4i", 0, 0.1434, 0], ["La", "4j", 0, 0.1387, 0.5], ["La", "8n", 0, 0.36, 0.2559], ["Cu", "2c", 0.5, 0, 0.5], ["Cu", "4k", 0, 0, 0.2489], ["Ti", "2b", 0.5, 0, 0], ["O", "4i", 0, 0.3424, 0], ["O", "4j", 0, 0.3169, 0.5], ["O", "8n", 0, 0.1854, 0.2592], ["O", "8o", 0.2493, 0, 0.3751], ["O", "8o", 0.2538, 0, 0.1263]], "relaxed_in": "r²SCAN", "before_relaxation": {"source": "a calculated one from the Materials Project", "space_group": "Cmmm", "cell": {"a": 5.44, "b": 13.089, "c": 10.868}, "sites": [["Sr", "4i", 0, 0.1443, 0], ["La", "4j", 0, 0.139, 0.5], ["La", "8n", 0, 0.3592, 0.2567], ["Cu", "2c", 0.5, 0, 0.5], ["Cu", "4k", 0, 0, 0.2492], ["Ti", "2b", 0.5, 0, 0], ["O", "4i", 0, 0.3415, 0], ["O", "4j", 0, 0.316, 0.5], ["O", "8n", 0, 0.1867, 0.2557], ["O", "8o", 0.2485, 0, 0.3747], ["O", "8o", 0.2547, 0, 0.127]]}}, "values": {"formation_energy_eV_per_atom": -2.966, "energy_above_hull_meV_per_atom": 26, "cohesive_energy_eV_per_atom": 6.14, "band_gap_eV": 1.1, "gap_is_direct": true, "least_direct_gap_eV": 1.1, "density_g_per_cm3": 6.57, "volume_Å3_per_atom": 13.57, "magnetic_order": "antiferromagnetic", "kind_of_order_is_decided_in_this_method": true, "net_moment_μB_per_formula_unit": 0.0, "dimensions_of_bonding": 3, "is_polar": false, "nearest_neighbours_Å": {"Cu–O": 1.9, "Ti–O": 1.9, "La–O": 2.29, "Sr–O": 2.61}, "neighbours": {"Sr": "9 O at 2.61 to 2.85 Å", "La1 and La2": "9 O (1 at 2.29 to 2.34 and 8 at 2.61 to 2.77 Å)", "Cu1 and Cu2": "6 O (4 at 1.90 to 1.91 and 2 at 2.40 to 2.43 Å) [CuO₆ octahedron, uneven bonds]", "Ti": "6 O (4 at 1.90 and 2 at 2.07 Å) [TiO₆ octahedron]", "O1": "1 Ti at 2.07 Å, 3 Sr (1 at 2.61 and 2 at 2.70 Å) and 2 La at 2.77 Å", "O2": "5 La (1 at 2.34, 2 at 2.69 and 2 at 2.75 Å) and 1 Cu at 2.40 Å", "O3": "4 La (1 at 2.29, 1 at 2.66 and 2 at 2.76 Å), 1 Cu at 2.43 Å and 1 Sr at 2.85 Å", "O4": "2 Cu at 1.90 and 1.91 Å (180° apart) and 4 La (2 at 2.61 and 2 at 2.63 Å)", "O5": "1 Ti at 1.90 Å, 1 Cu at 1.90 Å (Ti–O–Cu 178°), 2 La at 2.66 Å and 2 Sr at 2.69 Å"}, "shortest_distances_of_other_pairs_Å": {"La–Cu": 3.21, "Sr–Cu": 3.27, "Sr–Ti": 3.28, "La–Ti": 3.31, "La–La": 3.64, "Sr–Sr": 3.76, "Cu–Ti": 3.8, "Cu–Cu": 3.82, "Sr–La": 3.85}, "lowest_mixture_of_other_formulas": [{"formula": "La2CuO4", "space_group": "I4/mmm", "share_of_atoms": 0.625, "formation_energy_eV_per_atom": -2.874, "structure_is_from": "the Materials Project"}, {"formula": "Sr3Ti2O7", "space_group": "I4/mmm", "share_of_atoms": 0.214, "formation_energy_eV_per_atom": -3.395, "structure_is_from": "the Materials Project"}, {"formula": "La4CuO7", "space_group": "C2/m", "share_of_atoms": 0.107, "formation_energy_eV_per_atom": -3.217, "structure_is_from": "Alexandria"}, {"formula": "Sr2CuO3", "space_group": "Immm", "share_of_atoms": 0.054, "formation_energy_eV_per_atom": -2.317, "structure_is_from": "the Materials Project"}], "energy_above_that_mixture_meV_per_atom": 26}, "notes_on_the_results": {"notes": ["Through its 9 O, Sr shares faces with 1 Sr, 4 La, 2 Cu and 2 Ti, edges with 2 Sr and 2 La, and corners with 2 Sr, 6 La and 1 Ti. Through its 9 O, La1 shares faces with 5 La and 4 Cu, edges with 4 La, and corners with 2 Sr, 6 La and 1 Cu. Through its 9 O, La2 shares faces with 2 Sr, 3 La, 3 Cu and 1 Ti, edges with 1 Sr and 3 La, and corners with 2 Sr, 6 La and 1 Cu. Through its 6 O, Cu1 shares faces with 8 La, and corners with 2 La and 4 Cu (Cu–O–Cu 180°). Through its 6 O, Cu2 shares faces with 2 Sr and 6 La, and corners with 2 La, 2 Cu (Cu–O–Cu 180°) and 2 Ti. Through its 6 O, Ti shares faces with 4 Sr and 4 La, and corners with 2 Sr and 4 Cu.", "The formation energy is relative to fcc Sr (ferromagnetic in r²SCAN, unlike the real metal; the moments lower that metal by about 8 meV per Sr atom), double hcp La, fcc Cu, ω-Ti (lower in r²SCAN than its usual form) and O₂ molecules.", "Without a U, the gap in r²SCAN of a compound with moments on an open d shell can be several times too narrow."]}, "run_times": {"relaxation_and_ground_state": ["The learned potential PET-MAD, first guess at the structure, which DFT may not use (28 atoms): 17 s on 4 vCPUs (AMD EPYC).", "r²SCAN single point, 4 runs (spin-polarised): from 39 s to 3.5 min (both of those: 56 atoms, 20 k-points, light settings) on 16 vCPUs (AMD EPYC), summing to 10 min.", "r²SCAN relaxation (28 atoms, 45 k-points, spin-polarised, 6 steps): 21 s on 16 vCPUs (AMD EPYC).", "r²SCAN single point (28 atoms, 45 k-points, light settings): 14 s on 4 vCPUs (AMD EPYC).", "r²SCAN single point, 14 runs (spin-polarised): from 12 s (28 atoms, 45 k-points, light settings) to 57 s (56 atoms, 80 k-points) on 16 vCPUs (AMD EPYC), summing to 6.5 min.", "r²SCAN single point with band energies, 2 runs (56 atoms, 80 k-points, spin-polarised): 83 s (bands at 5 k-points) and 1.8 min (bands at 36 k-points) on 16 vCPUs (AMD EPYC).", "Together these used 5.4 vCPU-hours."]}}